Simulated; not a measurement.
{"material": "amorphous SiO₂/largely crystalline HfO₂ with an oxide layer of Sn, at 3.6×10¹⁴ cations/cm²", "family": "thinner and thicker dipole layers between amorphous silica and largely crystalline hafnia", "design": {"dopant": "Sn", "codopant": null, "share": 50, "cations": 4}, "added_cations_1e14_per_cm2": {"Sn": 3.63}, "method": "Learned potentials made this structure. NEP89 quenched the two films, and PET-MAD relaxed them, and then, with every mass set to 25 u, melted the middle of the stack at 5000 K, held it at 3200 K for 4.5 ps, cooled it to 1400 K in 9 ps and then to 100 K, and relaxed it. r²SCAN at 500 eV (PAW, Γ point, dipole correction) then relaxed it for up to 12 steps, towards 0.12 eV/Å. Atoms tagged 0 stayed where the potentials put them, and those tagged 2 moved as one body. The undoped stacks' and crystalline oxides' values were calculated beforehand in the DFT code, with the same PAW files. A threshold shift is the vacuum step of a blank, which is the same stack with a layer of HfO₂, less this stack's. The blank's layer has as many cations as this one. What HSE06 adds to the blank is taken from a blank with eight. No cell was tested for whether bonds still join the silica to the hafnia.", "check_against_measurements": "At this dose the method failed its check. With La, Al and Y, mean shifts from the blank were 0.165 V off, where predicting no shift gives 0.166, though the three came out in the measured order. From the stack with no layer, which wasn't the check's zero, they were 0.05 V off. The measured values were interpolated or scaled from other doses, and the other elements and quantities are unchecked at this one. No measured shift was compared for Sn.", "limits": "There is no silicon channel, gate metal or fixed charge, and the layer was put at the interface by hand. The potentials have no explicit long-range electrostatics. PET-MAD's energies favour large dipoles more than r²SCAN's do, so it probably exaggerates differences between layers. The slab's free faces can set its gap. The melt's height is fixed by an assumed volume for each oxide, which the added thickness mostly repeats.", "note": "This is one small glass. Its step scatters from glass to glass by 0.6 to 1.2 V, depending on the layer, so only the mean of many is a prediction. A state's shares are as the DFT code divides it among the atoms, and another division would give other shares.", "zero_of_the_shifts": "The blank only adds HfO₂ to HfO₂, which should shift nothing, yet its vacuum step lies 0.21 ± 0.05 V from that of the stack with no layer, for an unknown cause. So the zero of these shifts is unsure by about that much, and those from the blank were mostly more negative than the measured ones. This layer's mean shift is negative from the blank and positive from the stack with no layer, so the calculation doesn't show which way it moves a threshold.", "threshold_shift_of_all_cells_V": {"mean": -0.082, "standard_error": 0.066, "cells": 118, "mean_from_the_stack_with_no_layer": 0.111}, "r2SCAN": {"vacuum_step_hafnia_less_silica_eV": 0.02, "slab_gap_eV": 2.119, "highest_filled_state_shares": {"O": 0.94, "Si": 0.0, "Hf": 0.05, "Sn": 0.01}, "lowest_empty_state_shares": {"O": 0.51, "Si": 0.08, "Hf": 0.01, "Sn": 0.39}, "threshold_shift_V": -1.334, "largest_force_left_eV_per_angstrom": 0.159, "dopants": {"Sn": {"effective_coordination_number": 5.1, "oxygen_bond_angstrom": 2.032, "share_of_its_oxygens_on_Si": 0.2, "share_of_its_oxygens_on_Hf": 0.85}}, "Si_O_Si_bridges": 41, "oxygens_on_one_Si": 13, "O_O_bonds": 0}, "structure_from_the_learned_potentials": {"cell_angstrom": [10.5, 10.5, 28.0], "elements": "O Si O Si O O O Si Si Si Si O O O O O O O Si O O O O O O O O Si Si O O O Si Si Si Si O O O O O Si O Si Si O O Si O O O Si Si Si O O Si O O O O O O O O O O Si Si O O Si O O O O Hf O Hf O Hf O O O O O O O Hf O O O O Hf O Hf Hf Hf Hf Hf O O O O O O O O Hf Hf O O O O O O O O Hf Hf O O Hf O Hf O O Hf O Hf O Hf O O Hf O Hf O Hf Hf O Hf O O O Sn O O O O Sn Sn O O Sn O", "tags": "111000110111011110001100110111010010110011110001111000000001000001000001122112111111121221121221221122221211112111222112122222222112112122121122111111111111", "positions_angstrom": [[9.088, 4.012, 11.459], [2.052, 9.757, 15.847], [6.93, 2.592, 10.187], [8.991, 2.382, 6.46], [5.299, 9.043, 7.359], [9.316, 6.219, 5.374], [8.204, 3.337, 17.843], [9.245, 0.523, 11.523], [4.609, 7.704, 7.942], [2.198, 4.888, 11.479], [7.377, 3.978, 14.106], [2.883, 1.418, 10.947], [9.418, 9.768, 7.721], [5.06, 5.986, 13.827], [7.337, 5.111, 9.964], [3.225, 6.136, 11.493], [4.423, 5.14, 9.532], [3.86, 3.095, 8.247], [1.38, 1.75, 6.819], [6.755, 5.609, 5.366], [0.365, 0.787, 11.456], [4.452, 7.712, 9.545], [10.026, 8.776, 5.373], [5.055, 3.831, 6.107], [6.835, 3.924, 12.519], [8.788, 0.918, 10.005], [8.08, 2.36, 7.814], [4.546, 6.423, 10.555], [9.813, 5.443, 11.195], [9.045, 6.824, 11.727], [10.437, 7.407, 7.571], [8.691, 1.222, 12.826], [5.292, 5.45, 6.04], [2.692, 6.386, 6.391], [2.877, 1.205, 9.413], [8.342, 5.941, 8.999], [5.891, 6.56, 11.362], [9.839, 5.645, 9.596], [0.071, 2.704, 6.732], [8.96, 0.892, 5.755], [2.055, 4.223, 9.953], [0.187, 8.218, 14.216], [0.748, 5.462, 11.87], [9.837, 8.284, 11.505], [9.948, 10.167, 6.223], [8.339, 5.241, 7.559], [8.464, 3.611, 5.541], [7.594, 1.524, 9.127], [8.751, 9.455, 11.658], [0.491, 8.456, 12.602], [6.114, 3.426, 15.003], [4.161, 2.634, 6.725], [5.199, 0.071, 7.874], [8.218, 5.172, 5.94], [0.951, 0.298, 6.22], [2.693, 2.35, 6.053], [10.4, 7.28, 5.941], [2.547, 5.174, 7.484], [3.906, 0.121, 8.852], [10.404, 8.481, 9.976], [8.208, 7.57, 8.84], [5.4, 6.366, 7.407], [3.919, 6.022, 5.356], [6.625, 0.3, 8.581], [1.715, 1.569, 8.382], [2.816, 9.904, 18.955], [4.995, 1.237, 6.748], [9.597, 8.398, 8.571], [3.162, 4.442, 8.812], [3.12, 7.67, 7.285], [1.366, 6.71, 5.539], [7.487, 3.87, 11.035], [5.153, 6.436, 19.041], [1.716, 9.873, 22.639], [1.717, 6.375, 22.644], [8.603, 3.104, 14.64], [9.643, 4.641, 18.388], [1.715, 2.872, 22.64], [4.026, 4.836, 18.597], [8.349, 6.009, 17.669], [9.452, 8.062, 18.495], [2.89, 3.473, 15.249], [9.076, 7.994, 14.326], [10.176, 1.61, 16.6], [10.196, 7.54, 16.718], [4.121, 4.625, 20.63], [0.074, 6.404, 19.044], [9.371, 4.63, 20.629], [2.867, 8.124, 22.215], [5.358, 9.838, 18.975], [5.161, 1.134, 16.968], [9.375, 8.123, 20.63], [2.512, 3.652, 12.459], [2.864, 1.123, 22.212], [6.642, 1.126, 20.826], [6.616, 7.063, 13.136], [0.281, 9.873, 21.11], [5.532, 6.374, 21.114], [1.483, 6.516, 16.579], [3.813, 8.253, 18.49], [9.368, 1.129, 20.627], [1.396, 4.625, 20.825], [9.408, 9.877, 22.578], [9.406, 2.877, 22.58], [5.184, 4.476, 17.009], [9.409, 6.375, 22.586], [7.769, 5.547, 14.377], [2.802, 2.877, 18.056], [4.447, 7.979, 14.911], [8.218, 7.017, 15.92], [6.646, 4.626, 20.824], [0.837, 1.841, 14.29], [7.624, 0.374, 15.633], [0.061, 2.815, 19.012], [4.118, 1.124, 20.63], [6.968, 6.374, 22.643], [4.158, 9.876, 22.588], [1.105, 6.979, 14.645], [6.394, 2.762, 17.286], [8.113, 1.125, 22.212], [2.21, 8.486, 16.901], [4.158, 6.372, 22.583], [8.118, 8.124, 22.214], [1.401, 8.124, 20.824], [2.864, 4.622, 22.214], [6.965, 2.877, 22.641], [6.648, 8.123, 20.826], [5.528, 2.876, 21.114], [6.967, 9.873, 22.64], [3.76, 1.05, 18.482], [7.842, 8.561, 17.422], [5.529, 9.874, 21.115], [2.716, 6.32, 18.283], [3.416, 6.335, 15.721], [0.278, 2.875, 21.111], [0.62, 4.585, 16.886], [8.116, 4.625, 22.213], [1.392, 1.124, 20.823], [9.16, 1.232, 14.815], [0.28, 6.376, 21.114], [5.308, 2.891, 18.995], [1.559, 2.648, 16.426], [4.123, 8.13, 20.633], [4.155, 2.874, 22.582], [2.295, 0.684, 16.624], [9.382, 1.275, 18.455], [0.565, 9.62, 15.058], [6.494, 7.621, 15.254], [7.46, 0.976, 18.201], [4.875, 8.755, 16.782], [6.477, 10.018, 17.163], [4.427, 4.654, 15.135], [10.186, 9.909, 18.863], [5.378, 8.525, 13.216], [1.571, 1.921, 12.506], [3.137, 9.49, 14.683]]}, "structure_after_r2SCAN": {"cell_angstrom": [10.5, 10.5, 28.0], "elements": "O Si O Si O O O Si Si Si Si O O O O O O O Si O O O O O O O O Si Si O O O Si Si Si Si O O O O O Si O Si Si O O Si O O O Si Si Si O O Si O O O O O O O O O O Si Si O O Si O O O O Hf O Hf O Hf O O O O O O O Hf O O O O Hf O Hf Hf Hf Hf Hf O O O O O O O O Hf Hf O O O O O O O O Hf Hf O O Hf O Hf O O Hf O Hf O Hf O O Hf O Hf O Hf Hf O Hf O O O Sn O O O O Sn Sn O O Sn O", "tags": "111000110111011110001100110111010010110011110001111000000001000001000001122112111111121221121221221122221211112111222112122222222112112122121122111111111111", "positions_angstrom": [[8.912, 4.09, 11.518], [1.636, 10.124, 15.763], [6.836, 2.658, 10.14], [8.991, 2.382, 6.46], [5.299, 9.043, 7.359], [9.316, 6.219, 5.374], [7.824, 3.564, 18.125], [9.145, 0.582, 11.506], [4.609, 7.704, 7.942], [2.145, 4.855, 11.451], [7.004, 4.216, 14.039], [2.78, 1.368, 10.967], [9.418, 9.768, 7.721], [4.666, 6.39, 13.798], [7.254, 5.185, 9.927], [3.123, 6.146, 11.433], [4.413, 5.15, 9.541], [3.86, 3.095, 8.247], [1.38, 1.75, 6.819], [6.755, 5.609, 5.366], [0.262, 0.85, 11.488], [4.421, 7.718, 9.534], [10.026, 8.776, 5.373], [5.055, 3.831, 6.107], [6.563, 4.024, 12.436], [8.764, 1.042, 9.993], [8.08, 2.36, 7.814], [4.482, 6.441, 10.562], [9.745, 5.455, 11.231], [9.05, 6.879, 11.687], [10.437, 7.407, 7.571], [8.518, 1.238, 12.796], [5.292, 5.45, 6.04], [2.692, 6.386, 6.391], [2.83, 1.144, 9.443], [8.342, 5.941, 8.999], [5.801, 6.645, 11.404], [9.81, 5.6, 9.618], [0.071, 2.704, 6.732], [8.96, 0.892, 5.755], [2.026, 4.214, 9.919], [-0.221, 8.501, 14.177], [0.687, 5.368, 11.889], [9.732, 8.365, 11.452], [9.948, 10.167, 6.223], [8.339, 5.241, 7.559], [8.464, 3.611, 5.541], [7.541, 1.576, 9.129], [8.606, 9.514, 11.483], [0.275, 8.704, 12.612], [5.701, 3.778, 14.939], [4.161, 2.634, 6.725], [5.199, 0.071, 7.874], [8.218, 5.172, 5.94], [0.951, 0.298, 6.22], [2.693, 2.35, 6.053], [10.4, 7.28, 5.941], [2.547, 5.174, 7.484], [3.906, 0.121, 8.852], [10.408, 8.507, 9.962], [8.208, 7.57, 8.84], [5.4, 6.366, 7.407], [3.919, 6.022, 5.356], [6.625, 0.3, 8.581], [1.715, 1.569, 8.382], [2.426, 10.33, 18.874], [4.995, 1.237, 6.748], [9.597, 8.398, 8.571], [3.162, 4.442, 8.812], [3.12, 7.67, 7.285], [1.366, 6.71, 5.539], [7.337, 3.954, 11.019], [4.755, 6.88, 18.948], [1.308, 10.333, 22.566], [1.309, 6.835, 22.57], [8.153, 3.254, 14.605], [9.277, 5.022, 18.326], [1.306, 3.332, 22.566], [3.642, 5.272, 18.526], [7.918, 5.933, 17.235], [9.11, 8.618, 18.441], [2.494, 3.896, 15.188], [8.667, 8.222, 14.159], [9.798, 1.999, 16.552], [9.728, 7.92, 16.664], [3.713, 5.085, 20.556], [-0.438, 6.851, 18.944], [8.963, 5.091, 20.555], [2.459, 8.584, 22.142], [4.953, 10.252, 18.878], [4.837, 1.552, 16.889], [8.966, 8.583, 20.557], [2.53, 3.622, 12.408], [2.455, 1.583, 22.139], [6.234, 1.586, 20.753], [6.353, 7.415, 13.151], [-0.127, 10.333, 21.036], [5.124, 6.835, 21.041], [1.078, 6.884, 16.568], [3.407, 8.674, 18.425], [8.96, 1.59, 20.554], [0.988, 5.085, 20.752], [8.999, 10.337, 22.504], [8.997, 3.337, 22.506], [4.822, 4.873, 16.957], [9.001, 6.835, 22.512], [7.391, 5.798, 14.249], [2.452, 3.264, 17.969], [4.074, 8.328, 14.813], [7.844, 7.321, 15.888], [6.238, 5.086, 20.75], [0.557, 2.112, 14.254], [7.368, 0.43, 15.54], [-0.243, 3.252, 18.933], [3.709, 1.584, 20.556], [6.56, 6.834, 22.569], [3.75, 10.336, 22.514], [0.667, 7.261, 14.651], [6.035, 3.157, 17.281], [7.705, 1.585, 22.138], [1.761, 8.88, 16.846], [3.75, 6.832, 22.51], [7.709, 8.584, 22.14], [0.993, 8.584, 20.75], [2.456, 5.082, 22.14], [6.557, 3.337, 22.567], [6.24, 8.583, 20.752], [5.12, 3.336, 21.04], [6.559, 10.333, 22.567], [3.408, 1.446, 18.407], [7.38, 8.753, 17.506], [5.121, 10.334, 21.041], [2.296, 6.735, 18.273], [3.03, 6.72, 15.717], [-0.13, 3.335, 21.037], [0.27, 4.967, 16.852], [7.707, 5.085, 22.14], [0.984, 1.584, 20.75], [8.864, 1.413, 14.788], [-0.128, 6.836, 21.04], [4.922, 3.316, 18.929], [1.197, 3.038, 16.379], [3.715, 8.59, 20.559], [3.747, 3.334, 22.508], [1.927, 1.051, 16.511], [8.968, 1.772, 18.412], [0.109, 9.949, 14.997], [6.107, 7.931, 15.233], [7.098, 1.272, 18.043], [4.448, 9.175, 16.674], [6.108, 10.331, 17.068], [4.057, 5.042, 15.098], [9.841, 10.418, 18.789], [5.064, 8.841, 13.136], [1.482, 1.941, 12.56], [2.681, 9.808, 14.565]]}, "run_times": ["melt and quench of 2 cells with the learned potential PET-MAD, 64 runs (156 atoms): 2,024 to 5,084 s each on 4 vCPUs (AMD EPYC, Intel Xeon).", "r²SCAN relaxation, 128 runs (156 atoms): 91 to 918 s each on 16 vCPUs (AMD EPYC, Intel Xeon).", "HSE06 single point, 4 runs (156 atoms): 401 to 711 s each on 16 vCPUs (AMD EPYC, Intel Xeon)."]}